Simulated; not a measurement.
{"formula": "Ba2TeSe2", "space_group": "I4/mmm", "property": "point defect", "of": {"defect": "Sb on Se's site"}, "method": {"name": "r²SCAN+rVV10 supercell at one k-point, searched from several starting structures in PBEsol, corrected for its size, and set against HSE06's band edges", "program": "VASP 6.6.1, with our DFT code for the band edges and the permittivity, and pydefect 0.10.1 for the correction", "known_error": "Twenty-four acceptors' levels were 0.26 eV from measured ones on average, and mostly too deep; formation energies were 0.5 eV off for Schottky and Frenkel pairs, nearly all in halides, and a like calculation of neutral oxygen vacancies was 0.8 eV off."}, "notes": ["Charges from +3 to −1 were calculated, in a supercell of 50 atoms whose images lie 11.0 Å apart. There, at one mean-value k-point, away from Γ, VASP relaxed 19 defect structures with PBEsol, and then, with r²SCAN+rVV10, the best at each charge that the defect held. A relaxation stops, often at its first step in the second functional, once it is predicted to gain under 4 meV more in the first or 8 meV in the second, and that gain is counted. One that runs out of steps may have up to 50 meV left. The size correction (after Kumagai and Oba) uses a static permittivity of 12 to 27 by axis.", "The remaining notes are on the crystal's structure and ground state.", "The gap in r²SCAN+rVV10 is typically 20 to 30% too narrow, by our tests."], "caution": "Some of these results are doubtful; see the notes after them.", "values": {"host_band_gap_eV": 1.97, "stable_charges": [3, 1, 0, -1], "further_charges_may_be_stable": true, "transition_levels": [{"charges": "+3/+1", "above_valence_band_eV": 0.24, "below_conduction_band_eV": 1.73}, {"charges": "+1/0", "above_valence_band_eV": 0.56, "below_conduction_band_eV": 1.41}, {"charges": "0/-1", "above_valence_band_eV": 0.93, "below_conduction_band_eV": 1.04}], "formation_energy_with_fermi_level_at_valence_band_top_eV": {"+3": 1.72, "+2": 2.0, "+1": 2.19, "0": 2.75, "-1": 3.68}, "formation_energy_with_fermi_level_in_mid_gap_eV": 2.69, "growth_for_these_energies": {"favours_the_defect": "most", "chemical_potentials_from_elements_at_0_K_eV": {"Sb": -0.32, "Se": -0.43}, "in_equilibrium_with": ["the phases into which the crystal would decompose, in its place", "elemental Te", "solid BaSe from the Materials Project", "solid BaSbTe₃ from the Materials Project"]}, "unpaired_electrons": {"+3": 0, "+1": 2, "0": 1, "-1": 0}, "capture_of_a_carrier": {"charge_before": 0, "captures": "electron", "zero_phonon_line_eV": 1.04, "relaxation_energy_eV": 0.34, "mean_phonon_energy_meV": 14, "huang_rhys_factor": 24.0, "classical_barrier_to_nonradiative_capture_eV": 0.36, "emission_peak_if_radiative_eV": 0.7, "emission_width_at_300_K_eV": 0.31}}, "structure": {"cell": {"a": 4.527, "c": 16.624}, "sites": [["Ba", "4e", 0, 0, 0.3676], ["Te", "2a", 0, 0, 0], ["Se", "4e", 0, 0, 0.1709]], "relaxed_in": "r²SCAN+rVV10", "starting_structure": "a calculated one from the Alexandria database"}, "ground_state": {"method": "r²SCAN+rVV10", "program": "our DFT code", "energy_above_hull_meV_per_atom": 30, "magnetic_order": "none"}, "notes_on_the_results": {"notes": ["Aligned by the mean electrostatic potential, HSE06's valence-band top lies 0.29 eV below r²SCAN+rVV10's, and its conduction-band bottom 0.19 eV above r²SCAN+rVV10's, whose gap is 1.49 eV with the supercell's settings. These values leave out spin–orbit coupling, which narrows the ground state's gap by 0.09 eV. Unless it is said below, a deep level stays put while those edges move, so its depth changes by that edge's shift.", "The level (+3/+1) takes more than one electron at once, but there the charge +2 lies 0.04 eV higher, so near that a negative U isn't shown.", "At a charge of −1, it has 1 Te at 2.85 Å and 5 Ba at 3.27 to 3.36 Å, where Se had 1 Te at 2.84 Å and 5 Ba at 3.27 Å. At a charge of 0, with one unpaired electron and 54% of the atoms' spin on one Sb, it has 1 Te at 2.80 Å and 5 Ba at 3.34 to 3.46 Å, where Se had 1 Te at 2.84 Å and 5 Ba at 3.27 Å. At a charge of +1, with two unpaired electrons and 49% of the atoms' spin on one Sb, it has 1 Te at 2.76 Å and 1 Ba at 3.36 Å, where Se had 1 Te at 2.84 Å and 5 Ba at 3.27 Å (of which 4 Ba are now 3.53 Å away), and lies 0.3 Å off the site. At a charge of +3, it has 2 Se at 2.66 Å, 1 Te at 2.84 Å and 1 Ba at 3.20 Å, where Se had 1 Te at 2.84 Å and 5 Ba at 3.27 Å (of which 4 Ba are now 3.82 to 4.02 Å away), and lies 1.3 Å off the site, and one Te atom has moved 1.2 Å towards the defect's site.", "These energies put the crystal 30 meV per atom above its competing phases of other formulas, so it is taken as level with them, which narrows the chemical potentials' range or fixes them.", "At a charge of 0 the defect can capture an electron from the conduction-band bottom, which frees 1.04 eV. The atoms then move, by 4.5 amu^½ Å in mass-weighted distance, and give 0.34 eV to phonons, so the emission peaks at 0.70 eV. Of that relaxation, 0.14 eV is the correction for the cell's size, mostly for the ions' polarisation beyond it. The motion and its forces are only those within the cell. By the forces that set off that motion, the phonons' mean energy is 14 meV, and so the Huang–Rhys factor is 24. That makes the band 0.16 eV wide at half its height in the cold, and 0.31 eV at 300 K. The two states' parabolas cross 0.36 eV up, which is the classical barrier to capture without light. Any error in HSE06's gap passes into these energies. Stiff modes rule the phonons' mean energy, so the Huang–Rhys factor is a lower bound. The electron is taken from its band's edge, though by this method it first traps itself in this crystal, by 0.31 eV, which would lower the zero-phonon line by as much. In our tests in GaN, this method's emission peaks were 0.15 to 0.9 eV too low.", "That near the valence-band top, and at so high a charge, (+3/+1) may not lie in the gap at all, given the error of the correction for the cell's size.", "The level (+3/+1) lies inside r²SCAN's own valence band, and would leave the gap if it moved with that edge to HSE06's. Each charge's spin was chosen at a k-point that splits degenerate levels, and in PBEsol unless another came close there, so a higher one may be the true one. Only the nearest neighbours are listed, so longer bonds may be left out."]}, "run_times": {"this_property": ["Our DFT code, r²SCAN single point, 2 runs (5 atoms): 6 s (75 k-points) and 6 s (243 k-points) on 4 vCPUs (AMD EPYC).", "Our DFT code, r²SCAN single point with band energies, 3 runs (5 atoms, 75 k-points): from 7 s (bands at 16 k-points) to 11 s (bands at 56 k-points) on 4 vCPUs (AMD EPYC), summing to 25 s.", "Our DFT code, HSE06 single point with band energies (5 atoms, 75 k-points, bands at 5 k-points): 60 s on 16 vCPUs (Intel Xeon).", "Our DFT code, r²SCAN single point with band energies (5 atoms, 147 k-points, bands at 4 k-points): 6 s on 4 vCPUs (Intel Xeon).", "Our DFT code, r²SCAN DFPT Γ-point phonons, permittivity and Born charges with their ground state (5 atoms, 100 k-points, 600-point k-mesh for the density and further k-points of its own for the field's response): 98 s on 4 vCPUs (Intel Xeon).", "pydefect, finite-size charge corrections, 23 runs: 2 to 3 s each on 4 vCPUs (AMD EPYC), summing to 60 s.", "Its runs, timed or not, include those on the perfect crystal, and any on an element, but not those behind its hull of competing phases."]}}